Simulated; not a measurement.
{"formula": "HfZrSbAs", "space_group": "P-3m1", "property": "electric field gradients and quadrupole couplings", "method": {"name": "r²SCAN", "program": "dft", "known_error": "In our tests on 74 crystals, 83 quadrupole couplings of various elements lay typically 10% from the measured ones, and within 25% four times in five, though small ones can be far off."}, "notes": ["The gradients are for atoms at rest. Vzz is the tensor's principal value of largest size. A coupling is the size of eQVzz/h, for the isotope's tabulated quadrupole moment Q (Stone, IAEA, INDC(NDS)-0833, 2021). A site's number counts its element's sites in the structure's order.", "Spin–orbit coupling is left out, which can move the gradients at and beside Hf and Sb. In our tests it moved some heavy elements' by next to nothing, and Bi's in Bi₂Se₃ by over half."], "caution": "Some of these results are doubtful; see the notes after them.", "values": {"sites": {"Hf": {"Vzz_1e21_V_per_m2": -6.8, "asymmetry": 0.0, "isotope": "177Hf", "quadrupole_coupling_size_MHz": 554, "highest_NQR_line_MHz": 119}, "Zr": {"Vzz_1e21_V_per_m2": -2.06, "asymmetry": 0.0, "isotope": "91Zr", "quadrupole_coupling_size_MHz": 8.77, "highest_NQR_line_MHz": 2.63}, "Sb": {"Vzz_1e21_V_per_m2": -3.25, "asymmetry": 0.0, "isotope": "121Sb", "quadrupole_coupling_size_MHz": 42.7, "highest_NQR_line_MHz": 12.8}, "As1": {"Vzz_1e21_V_per_m2": 1.06, "asymmetry": 0.0, "Vzz_axis": "along c", "isotope": "75As", "quadrupole_coupling_size_MHz": 8.0, "highest_NQR_line_MHz": 4.0}, "As2": {"Vzz_1e21_V_per_m2": 1.92, "asymmetry": 0.0, "Vzz_axis": "along c", "isotope": "75As", "quadrupole_coupling_size_MHz": 14.5, "highest_NQR_line_MHz": 7.23}}}, "structure": {"cell": {"a": 3.918, "c": 13.261}, "sites": [["Hf", "2d", "1/3", "2/3", 0.1066], ["Zr", "2d", "1/3", "2/3", 0.3917], ["Sb", "2d", "1/3", "2/3", 0.753], ["As", "1a", 0, 0, 0], ["As", "1b", 0, 0, 0.5]], "relaxed_in": "r²SCAN", "starting_structure": "a calculated one from the Open Quantum Materials Database"}, "ground_state": {"method": "r²SCAN", "program": "dft", "energy_above_hull_meV_per_atom": 0, "magnetic_order": "none"}, "notes_on_the_results": {"notes": ["By Löwdin's projections, As1's p orbital along the axis of Vzz holds 1.28 electrons, and the two across it 1.29 each on average; As2's p orbital along the axis of Vzz holds 1.29 electrons, and the two across it 1.29 each on average. These counts move charge from anions to cations, so they compare only between sites with like neighbours, and to about 0.03 electron. In our tests an imbalance of under 0.2 electron followed the gradient poorly.", "At Hf, Zr and Sb, a coarser mesh of k-points may change the gradient by up to a quarter, or by 0.04 × 10²¹ V/m² where it is small."]}, "run_times": {"this_property": ["r²SCAN single point with electric field gradients, 2 runs (8 atoms): 11 s (1,280 k-points) and 16 s (3,024 k-points) on 16 vCPUs.", "r²SCAN single point (8 atoms, 676 k-points): 44 s on 4 vCPUs (Intel Xeon).", "Together these used 10 vCPU-minutes."]}}